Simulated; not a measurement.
{"formula": "ZrSe2", "space_group": "P-6m2", "property": "band gap", "method": {"name": "HSE06, without phonons or spin–orbit coupling, but for the values that name the coupling", "program": "dft", "known_error": "In our tests on 27 semiconductors to which it gave under 1 eV, HSE06 missed the measured gap by 0.2 eV on average."}, "notes": ["HSE06's band edges were sought on its k-mesh, at points where the ground state's bands lie at or near their edges, and where its own levels pointed to a narrower gap. So a place that symmetry doesn't fix is usually taken from those bands, and is only rough.", "The change that spin–orbit coupling makes to the gap is from HSE06 made self-consistent with it.", "In our tests on 16 gaps under 4 eV, HSE06 with the coupling was 0.2 eV narrower than measured on average, and it can be 1 eV narrower in an ionic crystal.", "Coordinates of k are in the reciprocal axes of the conventional cell."], "values": {"band_gap_eV": 0.59, "gap_type": "indirect", "valence_top_at": "Γ", "conduction_bottom_at": "near k = (0.4, 0, 0)", "least_direct_gap_eV": 1.69, "least_direct_gap_at": "near k = (0.14, 0.12, 0)", "band_gap_with_spin_orbit_eV": 0.42, "least_direct_gap_with_spin_orbit_eV": 1.65}, "measured": ["Measured on ZrSe2 (P-3m1): band gap 1.18 eV.", "Measured on ZrSe2 (P-3m1): band gap 1.12 eV (single crystal, optical absorption).", "Measured on ZrSe2 (P-3m1): smallest direct gap 1.61 eV."], "structure": {"cell": {"a": 3.738, "c": 25.661}, "sites": [["Zr", "1a", 0, 0, 0], ["Zr", "1d", "1/3", "2/3", 0.5], ["Zr", "2i", "2/3", "1/3", 0.2518], ["Se", "2g", 0, 0, 0.1898], ["Se", "2g", 0, 0, 0.4352], ["Se", "2h", "1/3", "2/3", 0.3138], ["Se", "2i", "2/3", "1/3", 0.0648]], "relaxed_in": "r²SCAN+rVV10", "starting_structure": "a calculated one from the Open Quantum Materials Database"}, "ground_state": {"method": "r²SCAN+rVV10", "program": "dft", "energy_above_hull_meV_per_atom": 92, "band_gap_eV": 0.24, "magnetic_order": "none"}, "notes_on_the_results": {"notes": ["The remaining notes are on the crystal's structure and ground state.", "The crystal's relaxation began in space group Amm2 with 12 atoms in the primitive cell, and ended within 0.03 Å of the higher symmetry of space group P-6m2.", "The crystal lies 92 meV per atom above another structure of this formula, one from the Materials Project in space group P-3m1."]}, "run_times": {"this_property": ["HSE06 single point with band energies, 3 runs (12 atoms): from 33 s (21 k-points, bands at 11 k-points) to 61 s (60 k-points, bands at 9 k-points) on 16 vCPUs (AMD EPYC), summing to 2.4 min.", "r²SCAN+SOC single point with band energies (12 atoms, 49 k-points, with a search for the band edges over many further k-points): 35 s on 16 vCPUs (AMD EPYC).", "HSE06+SOC single point with band energies (12 atoms, 36 k-points, bands at 3 k-points): 4.7 min on 32 vCPUs (AMD EPYC).", "r²SCAN single point, 2 runs (12 atoms): 12 s (36 k-points) and 28 s (128 k-points) on 4 vCPUs (AMD EPYC).", "r²SCAN single point with band energies, 2 runs (12 atoms, 84 k-points): 12 s (bands at 46 k-points) and 20 s (bands at 96 k-points) on 16 vCPUs (AMD EPYC).", "r²SCAN single point with band energies (12 atoms, 84 k-points, bands at 20 k-points): 28 s on 4 vCPUs (AMD EPYC).", "Together these used 3.5 vCPU-hours."]}}